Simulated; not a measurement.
{"formula": "AuTeI", "space_group": "P2_1/c", "property": "relaxed structure and ground state", "method": {"name": "rVV10", "program": "VASP 6.6.1", "in_general": "The crystal is relaxed with density functional theory in VASP, a plane-wave PAW code, using rVV10, a nonlocal van der Waals functional, with spin. DFT starts from a learned potential's guess (PET-MAD or PET-OMat) where that lies near the starting structure, and from the starting structure too where the guess goes far. A few collinear magnetic orders are tried wherever a moment survives, and the relaxation keeps the starting symmetry unless such an order lowers it. All this is at 0 K, for perfectly ordered crystals, without zero-point energy, spin–orbit coupling or a Hubbard U. VASP gives the energies, forces and stresses, and our own optimiser moves the atoms and the cell, with the stress corrected for the finite cutoff.", "caveats": ["Spin–orbit coupling, which is left out, may narrow this gap. In our tests on 207 iodides, pooled over methods from PBE and r²SCAN to hybrids and G₀W₀, it took 0.2 eV off the gap in the median, and up to 0.5."]}, "structure": {"cell": {"a": 7.178, "b": 7.822, "c": 7.52, "beta": 106.07}, "sites": [["Au", "4e", 0.0318, 0.1369, 0.2703], ["Te", "4e", 0.1853, 0.6375, 0.9861], ["I", "4e", 0.3303, 0.0891, 0.1105]], "relaxed_in": "rVV10", "starting_structure": "a measured one from the Crystallography Open Database", "before_relaxation": {"space_group": "P2_1/c", "cell": {"a": 7.313, "b": 7.624, "c": 7.255, "beta": 106.26}, "sites": [["Au", "4e", 0.0346, 0.1395, 0.263], ["Te", "4e", 0.172, 0.6301, 0.991], ["I", "4e", 0.3242, 0.0857, 0.1108]]}}, "values": {"volume_Å3_per_atom": 33.81, "density_g_per_cm3": 7.39, "formation_energy_eV_per_atom": -0.089, "band_gap_eV": 0.68, "least_direct_gap_eV": 0.76, "magnetic_order": "none"}, "measured": ["Measured at an unlisted temperature: a = 7.313 Å, b = 7.624 Å, c = 7.255 Å and β = 106.26° (Fenner and Mootz, Journal of Solid State Chemistry, 1978; COD 1510182). The relaxed volume is 4.5% larger. In the measured cell, the relaxed fractional coordinates put every atom within 0.13 Å of its measured place. One Te atom's nearest Te in the measured crystal lies at 3.23 Å, and in the relaxed one those two lie 3.47 Å apart. Either the calculation or the measurement may be at fault, since published coordinates are often much less sure than the cell."], "notes_on_the_results": {"notes": ["Relaxed AuTeI: space group P2_1/c, 12 atoms in the primitive cell, 33.81 Å³ per atom, 7.39 g/cm³", "Neighbours: Au has 3 Te (1 at 2.71, 1 at 2.73 and 1 at 2.76 Å) and 2 I at 2.76 and 3.56 Å [AuTe₃I square, angles 79 to 99°; 1 more I at 3.74 Å]. Te has 3 Au (1 at 2.71, 1 at 2.73 and 1 at 2.76 Å). I has 2 Au at 2.76 and 3.56 Å (81° apart). The shortest Au–Au distance is 3.94 Å.", "The strongest bonds, judged by their lengths, form layers, and the shortest contact between those is I–I at 3.59 Å.", "DFT ends in this structure both from the starting structure and from a learned potential's guess.", "Formation energy: −0.089 eV per atom, from fcc Au (space group Fm-3m), trigonal Te (space group P3_121) and solid I₂ (space group Cmce).", "Magnetism: no moments survive from a start with parallel spins.", "Band gap (rVV10): 0.68 eV, indirect, from a point near k = (0, 0.15, 0) to a point near k = (0.51, 0, −0.28). The least direct gap is 0.76 eV, at the zone-boundary point k = (0.5, 0, 0). Spin–orbit coupling, which is left out, may narrow this gap. In our tests on 207 iodides, pooled over methods from PBE and r²SCAN to hybrids and G₀W₀, it took 0.2 eV off the gap in the median, and up to 0.5. Here k is in the reciprocal axes of the conventional cell."]}, "run_times": {"this_calculation": ["VASP, rVV10 single point, 4 runs (12 atoms): from 69 s (12 k-points, spin-polarised, light settings) to 3.6 min (64 k-points) on 16 vCPUs (AMD EPYC), summing to 9.3 min.", "The learned potential PET-OMat, finite-difference Hessian to precondition DFT's relaxation, 5 runs (12 atoms): 10 to 11 s each on 4 vCPUs (AMD EPYC), summing to 53 s.", "VASP, rVV10 relaxation, 5 runs (12 atoms): from 2.6 min (16 k-points, 3 steps) to 9.7 min (3×3×3 k-mesh, 8 steps) on 16 vCPUs (AMD EPYC), summing to 31 min.", "VASP, rVV10 single point with band energies (12 atoms, 48 k-points, bands at 188 k-points): 9.7 min on 16 vCPUs (AMD EPYC).", "Together these used 13 vCPU-hours."]}}